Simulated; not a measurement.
{"formula": "CsPuVI6", "space_group": "P312", "property": "relaxed structure and formation energy", "method": {"name": "r²SCAN+U+rVV10 (U = 1 eV on V)", "program": "dft", "known_error": "On oxides and halides with a U in our tests, it missed measured formation enthalpies by 0.03 eV per atom and volumes by 2% on average."}, "notes": ["A learned potential took the relaxation's first steps, and DFT finished it. No distortion of lower symmetry was looked for, except any that an order of spins or orbitals brings, so the crystal may be unstable against one.", "The values with spin–orbit coupling rest on a further run, with no atom moved and the spins started along c. All the others leave it out. With Pa to Cm we haven't tested the coupling's effect on the formation energy against measurement, and it can differ much between functionals and between programs.", "The hull is built from a list of measured and predicted phases of these elements, in the same method. Most of those were relaxed by a learned potential and then loosely by DFT, which in a few left the potential's cell as it was.", "The energies of the metals with a U, and of O₂, F₂ and Cl₂, each have a shift that is fitted to measured formation enthalpies.", "The density takes Pu's mass number as 244.", "Our list of phases has no other structure of this formula, so none was compared.", "A partly filled 5f shell has several states in r²SCAN, and a calculation can end in one that is up to 0.1 eV per atom above the lowest, with another gap and another ranking of the magnetic orders.", "The moments on plutonium are the spins alone, without the orbital moment, which opposes the spin and is usually as large or larger. The real moments on plutonium, and their order, may be quite different, or they may vanish. With five 5f electrons plutonium's real moment is about 1 μB at most, and with six it is zero, so a larger spin here doesn't mean a larger real moment.", "Plutonium has no stable isotope, so this crystal is radioactive.", "With spin–orbit coupling a gap in r²SCAN+U+rVV10 is usually too narrow, so it needn't be nearer the real one than the gap without.", "r²SCAN+U+rVV10 can choose the wrong magnetic order, or give one to a crystal that really has none."], "caution": "Some of these results are doubtful; see the notes after them.", "structure": {"cell": {"a": 7.612, "c": 8.633}, "sites": [["Cs", "1a", 0, 0, 0], ["Pu", "1d", "1/3", "2/3", 0.5], ["V", "1f", "2/3", "1/3", 0.5], ["I", "6l", 0.3686, 0.0219, 0.6976]], "relaxed_in": "r²SCAN+U+rVV10 (U = 1 eV on V)", "before_relaxation": {"source": "a calculated one from the Alexandria database", "space_group": "P312", "cell": {"a": 7.751, "c": 8.717}, "sites": [["Cs", "1a", 0, 0, 0], ["Pu", "1d", "1/3", "2/3", 0.5], ["V", "1f", "2/3", "1/3", 0.5], ["I", "6l", 0.3788, 0.0275, 0.693]]}}, "values": {"formation_energy_eV_per_atom": -1.242, "energy_above_hull_meV_per_atom": 62, "band_gap_eV": 1.05, "gap_is_direct": true, "least_direct_gap_eV": 1.05, "density_g_per_cm3": 4.56, "volume_Å3_per_atom": 48.14, "magnetic_order": "ferromagnetic", "kind_of_order_is_decided_in_this_method": false, "net_moment_μB_per_formula_unit": 8.0, "formation_energy_with_spin_orbit_eV_per_atom": -1.215, "band_gap_with_spin_orbit_eV": 0.9, "dimensions_of_bonding": 3, "is_polar": false, "nearest_neighbours_Å": {"V–I": 2.88, "Pu–I": 3.09, "Cs–I": 3.77}, "neighbours": {"Cs": "6 I at 3.77 Å [CsI₆ octahedron, angles 77 to 105°]", "Pu": "6 I at 3.09 Å [PuI₆ octahedron, angles 82 to 94°]", "V": "6 I at 2.88 Å [VI₆ octahedron]", "I": "1 V at 2.88 Å, 1 Pu at 3.09 Å and 1 Cs at 3.77 Å"}, "lowest_mixture_of_other_formulas": [{"formula": "Cs2PuI5", "space_group": "Pnma", "share_of_atoms": 0.444, "formation_energy_eV_per_atom": -1.646, "structure_is_from": "Alexandria"}, {"formula": "VI2", "space_group": "P-3m1", "share_of_atoms": 0.333, "formation_energy_eV_per_atom": -0.774, "structure_is_from": "the Materials Project"}, {"formula": "PuI3", "space_group": "Cmcm", "share_of_atoms": 0.222, "formation_energy_eV_per_atom": -1.414, "structure_is_from": "the Materials Project"}], "energy_above_that_mixture_meV_per_atom": 62}, "notes_on_the_results": {"notes": ["Through its 6 I, Pu shares edges with 3 V. Through its 6 I, V shares edges with 3 Pu. That count leaves out Cs.", "The formation energy is relative to bcc Cs, distorted δ-Pu (not its usual form, antiferromagnetic in r²SCAN+rVV10, unlike the real metal), V's fitted energy and solid I₂.", "The magnetic order is undecided, since an order that lay near or below parallel spins in rougher runs has no final run on this structure.", "A distortion to a lower symmetry strains the crystal by up to 0.3% and shifts atoms by up to 0.03 Å, which is averaged out in the structure that is given.", "Occupations of the d shells' natural orbitals, out of 1 for each spin, with U = 1 eV on V: V, majority 0.99 × 2, 0.98, 0.19 × 2 and minority 0.13 × 2, 0.03 × 3.", "The band gap is direct, at M. Both edges of the gap belong to the majority spin. r²SCAN puts the filled 5f levels of plutonium too high and the empty ones too low, so the real gap may be much wider than r²SCAN's, as it was by 1.5 to 2 eV in our tests of three dioxides."]}, "run_times": {"relaxation_and_ground_state": ["The learned potential PET-OMat, first guess at the structure, which DFT may not use (9 atoms): 7 s on 4 vCPUs (AMD EPYC).", "r²SCAN+U+rVV10 single point, 4 runs (9 atoms, spin-polarised): from 66 s to 1.9 min (both of those: 48 k-points, light settings) on 4 vCPUs (Intel Xeon), summing to 6.2 min.", "r²SCAN+U+rVV10 single point, 11 runs (spin-polarised): from 67 s (18 atoms, 32 k-points, light settings) to 5.0 min (18 atoms, 24 k-points, light settings) on 16 vCPUs, summing to 29 min.", "r²SCAN+U+rVV10 relaxation, 6 runs (spin-polarised): from 78 s (9 atoms, 5×5×5 k-mesh, 2 steps) to 39 min (18 atoms, 90 k-points, 4 steps) on 16 vCPUs (Intel Xeon), summing to 89 min.", "r²SCAN+U+rVV10 single point with band energies, 3 runs (9 atoms, spin-polarised): from 2.8 min (3×3×3 k-mesh, bands at 13 k-points) to 5.3 min (90 k-points, bands at 62 k-points) on 16 vCPUs (Intel Xeon), summing to 12 min.", "r²SCAN+U+rVV10+SOC single point with band energies, 2 runs (9 atoms, 3×3×3 k-mesh): 8.4 min (bands at 13 k-points) and 23 min (with a search for the band edges over many further k-points) on 16 vCPUs (Intel Xeon).", "Together these used 44 vCPU-hours."]}}